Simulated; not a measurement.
{"formula": "Sc3In", "space_group": "P6_3/mmc", "property": "relaxed structure and ground state", "method": {"name": "BLYP", "program": "dft", "in_general": "The crystal is relaxed with density functional theory in a plane-wave PAW code, using BLYP, a GGA functional, with spin. DFT starts from a learned potential's guess (PET-MAD or PET-OMat) where that lies near the starting structure, and from the starting structure too where the guess goes far. A few collinear magnetic orders are tried wherever a moment survives, and the relaxation keeps the starting symmetry unless such an order lowers it. All this is at 0 K, for perfectly ordered crystals, without zero-point energy, spin–orbit coupling, a Hubbard U or long-range dispersion forces."}, "caution": "Some of these results are doubtful; see the notes after them.", "structure": {"cell": {"a": 6.464, "c": 5.285}, "sites": [["Sc", "6h", 0.8325, 0.665, 0.25], ["In", "2c", "1/3", "2/3", 0.25]], "relaxed_in": "BLYP", "starting_structure": "a measured one from the Crystallography Open Database", "before_relaxation": {"space_group": "P6_3/mmc", "cell": {"a": 6.421, "c": 5.183}, "sites": [["Sc", "6h", 0.833, 0.666, 0.25], ["In", "2c", "1/3", "2/3", 0.25]]}}, "values": {"volume_Å3_per_atom": 23.9, "density_g_per_cm3": 4.34, "formation_energy_eV_per_atom": -0.26, "band_gap_eV": 0.0, "magnetic_order": "ferromagnetic", "net_spin_moment_μB_per_formula_unit": 1.22, "largest_atomic_spin_moment_μB": 0.3}, "measured": ["Measured at an unlisted temperature: a = 6.421 Å and c = 5.183 Å (Compton and Matthias, Acta Crystallographica 15, 94, 1962; COD 2310365). The relaxed volume is 3.3% larger. In the measured cell, the relaxed fractional coordinates put every atom within 0.01 Å of its measured place."], "notes_on_the_results": {"notes": ["Relaxed Sc₃In: space group P6_3/mmc, 8 atoms in the primitive cell, 23.90 Å³ per atom, 4.34 g/cm³", "Neighbours: Sc has 8 Sc (2 at 3.21, 4 at 3.24 and 2 at 3.25 Å) and 4 In at 3.23 Å [anticuboctahedron]. In has 12 Sc at 3.23 Å [anticuboctahedron].", "Formation energy: −0.260 eV per atom, from hcp Sc (space group P6_3/mmc) and tetragonal In (space group I4/mmm).", "Magnetism: undecided, since the lowest states are too close to rank with confidence. One has opposed spins and no net moment, and the results here are for another, which is ferromagnetic, with a net moment of 1.22 μB per formula unit (μ₀M = 0.149 T). The moments within atomic spheres, whose radii are about 0.4 of each atom's shortest bond and so grow with it, are Sc 0.30 μB. DFT often gives a metal weak moments that the real one lacks, so these may not be real.", "This is the lowest state found from 12 collinear starts. On the structure relaxed from parallel spins, rougher runs with fewer k-points give the states these energies in meV per Sc, by the share of Sc–Sc pairs that are opposed: parallel, 0; 1/3 at 3.24 Å and half at 4.56 Å, +1.4; 4/9 at 3.24 Å and 1/3 at 4.56 Å, +3.2; none at 3.24 Å and half at 4.56 Å (0.2 μB on only 2/3 of the Sc), +5.7. With the full k-points, and relaxed only where that promised a gain, the best other state lies 2.1 meV per Sc higher. The list leaves out the state without moments, which lies at +12.4.", "Band gap (BLYP): none, so it is a metal. The density of states at the Fermi level, averaged over about 0.1 eV, is 1.35 per eV per atom. Its spin polarisation is 35%, in favour of the majority spin."]}, "run_times": {"this_calculation": ["BLYP single point, 11 runs: from 5 s (8 atoms, 252 k-points, light settings) to 41 s (8 atoms, 252 k-points, spin-polarised, light settings) on 4 vCPUs (AMD EPYC), summing to 2.9 min.", "BLYP single point (16 atoms, 320 k-points, spin-polarised): 8 s on 16 vCPUs (AMD EPYC).", "BLYP relaxation (8 atoms, 252 k-points, spin-polarised, 4 steps): 15 s on 4 vCPUs (AMD EPYC).", "BLYP single point, 4 runs (8 atoms, 252 k-points, spin-polarised, light settings): 16 to 30 s each on 4 vCPUs (AMD EPYC), summing to 98 s.", "BLYP single point with band energies (8 atoms, 640 k-points, bands at 116 k-points, spin-polarised): 19 s on 16 vCPUs (AMD EPYC).", "Together these used 26 vCPU-minutes."]}}